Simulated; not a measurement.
{"formula": "Ba2B6O9(OH)4", "space_group": "P2_1", "property": "relaxed structure and ground state", "method": {"name": "r²SCANh", "program": "dft", "in_general": "The crystal is relaxed with density functional theory in a plane-wave PAW code, using r²SCANh, a hybrid of r²SCAN with a tenth of exact exchange, with spin. DFT starts from a learned potential's guess (PET-MAD or PET-OMat) where that lies near the starting structure, and from the starting structure too where the guess goes far. A few collinear magnetic orders are tried wherever a moment survives, and the relaxation keeps the starting symmetry unless such an order lowers it. All this is at 0 K, for perfectly ordered crystals, without zero-point energy, spin–orbit coupling, a Hubbard U or long-range dispersion forces. Here r²SCAN relaxes each crystal first and searches its magnetic orders. r²SCANh then relaxes it again on a coarser k-mesh, and its energy is corrected to the usual mesh by the change that r²SCAN shows between the two. That leaves an error of about 2 meV per atom in an insulator, and up to 20 in a metal. Where both functionals give a crystal no moments and a gap of over 0.15 eV, and r²SCAN shows that the coarser mesh displaces its structure, that is corrected in the same way."}, "structure": {"cell": {"a": 6.826, "b": 8.703, "c": 8.461, "beta": 100.68}, "sites": [["Ba", "2a", 0.1951, 0, 0.2822], ["Ba", "2a", 0.2456, 0.1396, 0.764], ["H", "2a", 0.1836, 0.8019, 0.6049], ["H", "2a", 0.3227, 0.5475, 0.7383], ["H", "2a", 0.379, 0.8388, 0.0061], ["H", "2a", 0.4417, 0.269, 0.2099], ["B", "2a", 0.072, 0.3544, 0.0574], ["B", "2a", 0.0957, 0.3639, 0.3666], ["B", "2a", 0.1403, 0.6343, 0.0526], ["B", "2a", 0.3553, 0.5698, 0.4088], ["B", "2a", 0.3668, 0.4629, 0.9637], ["B", "2a", 0.4576, 0.2935, 0.4527], ["O", "2a", 0.0084, 0.5157, 0.0343], ["O", "2a", 0.0377, 0.2945, 0.2075], ["O", "2a", 0.0631, 0.7746, 0.0791], ["O", "2a", 0.0821, 0.8739, 0.5576], ["O", "2a", 0.1624, 0.5272, 0.3611], ["O", "2a", 0.2507, 0.2707, 0.4655], ["O", "2a", 0.267, 0.4649, 0.7926], ["O", "2a", 0.2799, 0.337, 0.039], ["O", "2a", 0.3348, 0.6134, 0.0411], ["O", "2a", 0.409, 0.723, 0.4079], ["O", "2a", 0.4175, 0.9457, 0.0172], ["O", "2a", 0.4881, 0.721, 0.6905], ["O", "2a", 0.4975, 0.9619, 0.548]], "relaxed_in": "r²SCANh", "starting_structure": "a measured one from the Crystallography Open Database", "before_relaxation": {"space_group": "P2_1", "cell": {"a": 6.828, "b": 8.706, "c": 8.441, "beta": 100.61}, "sites": [["Ba", "2a", 0.1963, 0, 0.2814], ["Ba", "2a", 0.2455, 0.1389, 0.7632], ["H", "2a", 0.159, 0.8218, 0.624], ["H", "2a", 0.297, 0.5288, 0.727], ["H", "2a", 0.3889, 0.854, 0.0228], ["H", "2a", 0.462, 0.2608, 0.221], ["B", "2a", 0.0717, 0.3537, 0.0576], ["B", "2a", 0.0959, 0.362, 0.3684], ["B", "2a", 0.1409, 0.6327, 0.0528], ["B", "2a", 0.3545, 0.5709, 0.4089], ["B", "2a", 0.3665, 0.4606, 0.962], ["B", "2a", 0.4591, 0.2935, 0.4518], ["O", "2a", 0.0081, 0.5165, 0.034], ["O", "2a", 0.0356, 0.294, 0.2084], ["O", "2a", 0.0648, 0.7745, 0.0808], ["O", "2a", 0.0788, 0.8725, 0.5539], ["O", "2a", 0.1614, 0.5272, 0.3617], ["O", "2a", 0.2514, 0.2695, 0.4657], ["O", "2a", 0.2666, 0.463, 0.7915], ["O", "2a", 0.2794, 0.3351, 0.0388], ["O", "2a", 0.3353, 0.6125, 0.0419], ["O", "2a", 0.4078, 0.7248, 0.4072], ["O", "2a", 0.4179, 0.9449, 0.0167], ["O", "2a", 0.4869, 0.7213, 0.6898], ["O", "2a", 0.4963, 0.963, 0.5476]]}}, "values": {"volume_Å3_per_atom": 9.88, "density_g_per_cm3": 3.71, "formation_energy_eV_per_atom": -2.459, "band_gap_eV": 6.98, "least_direct_gap_eV": 6.98, "magnetic_order": "none"}, "measured": ["Measured at an unlisted temperature: a = 6.828 Å, b = 8.706 Å, c = 8.441 Å and β = 100.61° (Wang et al., Inorganic Chemistry, 2012; COD 4328246). The relaxed volume is 0.1% larger. In the measured cell, the relaxed fractional coordinates put every atom but H within 0.04 Å of its measured place, and every H within 0.31 Å. A measured place of H is often rough, above all where it was found with X-rays, which hardly see H and put it too near the atom that it is bonded to."], "notes_on_the_results": {"notes": ["Relaxed Ba₂B₆O₉(OH)₄: space group P2_1, 50 atoms in the primitive cell, 9.88 Å³ per atom, 3.71 g/cm³", "Neighbours: Ba1 has 10 O at 2.65 to 3.11 Å [1 more O at 3.69 Å]. Ba2 has 11 O at 2.78 to 3.14 Å [1 more O at 3.60 Å]. H1 and H3 have 1 O at 0.96 to 0.97 Å, and face 1 O at 2.01 to 2.19 Å (O–H···O 156 to 166°). H2 and H4 have 1 O at 0.97 to 0.98 Å, and face 1 O at 1.75 to 1.97 Å (O–H···O 163 to 170°). B1, B2, B5 and B6 have 4 O at 1.43 to 1.51 Å. B3 and B4 have 3 O at 1.36 to 1.38 Å. O1, O3, O6 and O10 have 2 B at 1.36 to 1.51 Å (119 to 122° apart) and 2 Ba at 2.65 to 3.08 Å. O2, O5, O8 and O9 have 2 B at 1.36 to 1.50 Å (112 to 127° apart) and 1 Ba at 2.81 to 3.04 Å. O4, O7 and O11 have 1 H at 0.96 to 0.97 Å, 1 B at 1.46 to 1.48 Å and 2 Ba at 2.81 to 3.11 Å. O12 has 1 H at 0.98 Å, 1 B at 1.47 Å and 1 Ba at 2.87 Å. O13 has 2 B at 1.37 and 1.50 Å (122° apart) and 2 Ba at 2.78 and 3.14 Å. The shortest Ba–B distance is 3.30 Å.", "DFT ends in this structure both from the starting structure and from a learned potential's guess. Those two relaxations were in r²SCAN, from whose result r²SCANh went on.", "Formation energy: −2.459 eV per atom, from bcc Ba (space group Im-3m), H₂ molecules, α-rhombohedral B (space group R-3m) and O₂ molecules.", "Magnetism: no moments.", "r²SCAN had relaxed the crystal to 9.93 Å³ per atom.", "Band gap (r²SCANh): 6.98 eV, direct, at Γ. On this structure r²SCAN's gap is 6.07 eV, and direct."]}, "run_times": {"this_calculation": ["The learned potential PET-MAD, first guess at the structure, which DFT may not use (50 atoms): 26 s on 4 vCPUs (AMD EPYC).", "r²SCAN single point, 4 runs (50 atoms): from 17 s (24 k-points, spin-polarised) to 82 s (90 k-points) on 16 vCPUs, summing to 3.2 min.", "r²SCAN single point (50 atoms, 8 k-points): 54 s on 4 vCPUs (Intel Xeon).", "r²SCAN relaxation, 2 runs (50 atoms): 13 s (12 k-points, 8 steps) and 30 s (24 k-points, 7 steps) on 16 vCPUs (AMD EPYC).", "r²SCANh relaxation (50 atoms, 8 k-points, 6 steps): 67 s on 16 vCPUs (AMD EPYC).", "r²SCAN single point with band energies, 2 runs (50 atoms, 24 k-points): 12 s (bands at 5 k-points) and 37 s (bands at 70 k-points) on 16 vCPUs (AMD EPYC).", "r²SCANh single point with band energies (50 atoms, 12 k-points, bands at 1 k-point): 51 s on 16 vCPUs (Intel Xeon).", "Together these used 1.9 vCPU-hours."]}}